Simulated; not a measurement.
{"formula": "Sc4Co3Ga", "space_group": "P4/mmm", "property": "magnetic ground state among collinear orders", "method": {"name": "r²SCAN", "program": "dft", "known_error": "On metals of V to Ni other than oxides and halides in our tests, it told rightly whether a magnet has a net moment or is an antiferromagnet in 82 of 96, made strong magnets' net moments 14% too large on average, and gave moments to 13 of 22 that have no magnetic order. Its competing phases and elements may have used any of our builds. Put on one zero, their energies agreed within 0.13 meV per atom in nine of ten, but about one magnetic run in fifty ended in another state."}, "notes": ["The moments are spins alone, and a site's is that within a sphere whose radius is about 0.4 of its atom's shortest bond.", "A label such as Sc1 counts that element's sites, in the structure's order.", "r²SCAN puts the magnetic metals Cr, Fe and Co too low in energy beside many of their compounds, so one that has been made can seem unstable, most of all where that element is among its competing phases.", "Plain r²SCAN's moments in the antiferromagnetic metals that we tested were about right where the measured ones are large, but 1 to 2 μB too high where those are about 2 μB or less. Plain r²SCAN also gives moments, small or large, to many metals that have no magnetic order."], "caution": "Some of these results are doubtful; see the notes after them.", "structure": {"cell": {"a": 3.193, "c": 12.881}, "sites": [["Sc", "2g", 0, 0, 0.1204], ["Sc", "2g", 0, 0, 0.3596], ["Co", "1c", 0.5, 0.5, 0], ["Co", "2h", 0.5, 0.5, 0.2469], ["Ga", "1d", 0.5, 0.5, 0.5]], "relaxed_in": "r²SCAN", "starting_structure": "a guess, made by putting other elements into another crystal's structure, and relaxing or resizing it with learned potentials"}, "values": {"magnetic_order": "antiferromagnetic", "kind_of_order_is_decided_in_this_method": true, "net_moment_μB_per_formula_unit": 0.0, "site_moments_μB": {"Sc1": [0.38, -0.38], "Sc2": [0.19, -0.19], "Co1": [1.23, -1.23], "Co2": [1.3, -1.3]}, "list_of_orders": [{"order": "the ground state's order (spins opposed in none of the Co1–Co1 pairs at 3.19 Å, none of the Co1–Co2 pairs at 3.20 Å and all of the Co2–Co2 pairs at 6.55 Å)", "energy_meV_per_magnetic_atom": -9.4}, {"order": "parallel spins", "energy_meV_per_magnetic_atom": 0}, {"order": "spins opposed in none of the Co1–Co1 pairs at 3.19 Å, half of the Co1–Co2 pairs at 3.20 Å and all of the Co2–Co2 pairs at 6.55 Å", "energy_meV_per_magnetic_atom": 21}, {"order": "spins opposed in all of the Co1–Co1 pairs at 3.19 Å, none of the Co1–Co2 pairs at 3.20 Å and all of the Co2–Co2 pairs at 6.55 Å", "energy_meV_per_magnetic_atom": 125}]}, "ground_state": {"method": "r²SCAN", "program": "dft", "energy_above_hull_meV_per_atom": 2}, "notes_on_the_results": {"notes": ["By their coarse meshes of k-points, the list's energies can be several meV off.", "Learned potentials relaxed some other structures of this formula and put them higher, and DFT didn't calculate them, so one may still be lower.", "Spins are parallel out to 6.39 Å, and opposed in all of the Co2–Co2 pairs at 6.52 Å and in none at 7.12 Å. The spins form (001) layers 3.2 to 6.5 Å apart, three up and three down.", "This is the lowest state found from 15 collinear starts. The list's distances and energies, per Co, are from rougher runs with fewer k-points, on the structure relaxed from parallel spins. With the two compared states relaxed and with the full k-points, this state lies 11.1 meV per Co below parallel spins. The list leaves out further states, from +28 up."]}}